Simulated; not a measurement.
{"formula": "SrAlSbO5", "space_group": "C2/c", "property": "refractive index and optical absorption", "method": {"name": "r²SCAN by independent particles, moved to HSE06's gap, without excitons, local fields, phonons or spin–orbit coupling", "program": "dft", "known_error": "In our tests on 54 crystals with direct gaps over 1.2 eV, it missed the refractive index measured below the gap by 3% on average, while Abbe numbers were about a quarter too high, and absorption near the edge was often only half the measured."}, "notes": ["If p, d or f levels of Sb form a band edge, spin–orbit coupling mixes them, which can brighten a weak or forbidden transition, though not one that parity forbids, and can shrink the spread between polarisations.", "The remaining notes are on the crystal's structure and ground state.", "The gap in r²SCAN is typically 20 to 30% too narrow, by our tests."], "structure": {"cell": {"a": 6.85, "b": 9.165, "c": 7.327, "beta": 114.54}, "sites": [["Sr", "4e", 0, 0.3355, 0.25], ["Al", "4e", 0, 0.689, 0.25], ["Sb", "4a", 0, 0, 0], ["O", "4e", 0, 0.0714, 0.25], ["O", "8f", 0.0965, 0.2003, 0.6068], ["O", "8f", 0.1968, 0.4342, 0.9094]], "relaxed_in": "r²SCAN", "starting_structure": "a calculated one from the Alexandria database"}, "values": {"refractive_index_at_long_wavelengths": 1.76, "electronic_permittivity": 3.09, "refractive_index_at_589_nm": 1.78, "refractive_index_at_589_nm_by_polarisation": {"at 16° from c": 1.76, "at 40° from a": 1.78, "along b": 1.8}, "birefringence_at_long_wavelengths": 0.03, "birefringence_at_589_nm": 0.03, "abbe_number": 51, "onset_of_direct_absorption_at_1_per_μm_eV": 5.32, "onset_above_band_gap_eV": 0.6, "onset_of_direct_absorption_at_10_per_μm_eV": 5.91, "direct_absorption_at_589_nm_per_μm": 0, "efficiency_of_an_ideal_solar_cell_0.5_μm_thick_by_direct_absorption_percent": 0.0}, "ground_state": {"method": "r²SCAN", "program": "dft", "energy_above_hull_meV_per_atom": 1, "magnetic_order": "none"}, "notes_on_the_results": {"notes": ["Every transition is moved up by 1.08 eV, which makes the least direct gap 4.83 eV, as in HSE06. The band gap in HSE06 is 4.72 eV, and without phonons nothing is absorbed between the two.", "The transition across r²SCAN's least direct gap, at Γ, is forbidden or nearly so: its Kane energy 2|p|²/m is under 0.01 eV. The first transition at that point whose mean Kane energy is 1 eV or more lies 0.38 eV higher.", "Direct absorption that is under 1 per μm, but can still matter in a thick piece, begins at the least direct gap of 4.83 eV.", "Some polarisation reaches 1 per μm at 5.22 eV, and at 5.55 eV all of them do, a spread of 0.32 eV. The first polarisation lies at 49° from c and the last at 29° from a, 85° apart.", "Up to 12 eV, the mean ε₂, smoothed, has peaks of 1.4 at 6.7 eV and 4.9 at 10.5 eV.", "The onsets share the error of HSE06's gap. In our tests on crystals other than halides to which it gave 4 to 6 eV, HSE06 missed 14 measured band gaps by 0.4 eV on average, nearly always too narrow, and 28 edges of absorption by as much, either way."]}, "run_times": {"this_property": ["HSE06 single point with band energies (16 atoms, 30 k-points, bands at 5 k-points): 16 s on 16 vCPUs (AMD EPYC).", "r²SCAN single point with independent-particle optics, 2 runs (16 atoms, 84 k-points): 24 s (1 k-point for the optics, 38 empty bands) and 5.0 min (57 empty bands) on 4 vCPUs (AMD EPYC).", "Together these used 26 vCPU-minutes."]}}